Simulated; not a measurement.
{"formula": "Li4ScSbO6", "space_group": "C2", "property": "effective masses", "method": {"name": "r²SCAN without spin–orbit coupling or phonons, as the bare bands' conductivity masses, averaged over each edge's carriers at 300 K", "program": "The DFT code and BoltzTraP2 26.3.1", "known_error": "In our tests against HSE06 with spin–orbit coupling, r²SCAN's mean masses were 8% off for the electrons of 12 semiconductors and 13% off for the holes of nine, which were mostly too light."}, "notes": ["A carrier's mass is the harmonic mean over directions.", "The distance to the next band is the least at one k-point, among the states within 0.1 eV of the edge.", "Coordinates of k are in the reciprocal axes of the conventional cell.", "The remaining notes are on the crystal's structure and ground state.", "The gap in r²SCAN is typically 20 to 30% too narrow, by our tests."], "structure": {"cell": {"a": 5.264, "b": 9.088, "c": 5.191, "beta": 110.01}, "sites": [["Li", "2a", 0, 0, 0], ["Li", "2a", 0, 0.3165, 0], ["Li", "2a", 0, 0.6467, 0], ["Li", "2b", 0, 0.1562, 0.5], ["Sc", "2b", 0, 0.8233, 0.5], ["Sb", "2b", 0, 0.4889, 0.5], ["O", "4c", 0.2255, 0.6484, 0.7364], ["O", "4c", 0.2349, 0.4849, 0.2705], ["O", "4c", 0.2422, 0.3361, 0.7334]], "relaxed_in": "r²SCAN", "starting_structure": "a calculated one from the Open Quantum Materials Database"}, "values": {"electron_mass_mₑ": 0.72, "electron_masses_by_direction_mₑ": {"at 2° from the normal to the bc plane": 0.6, "along b": 0.61, "at 2° from c": 1.2}, "electron_density_of_states_mass_mₑ": 0.73, "effective_density_of_conduction_states_at_300_K_per_cm3": 1.6e+19, "conduction_bottom_at": "Γ", "distance_to_the_next_conduction_band_eV": 1.67, "hole_mass_mₑ": 2.9, "hole_masses_by_direction_mₑ": {"at 9° from [101]": 1.4, "at 8° from [10−1]": 5.0, "along b": 9.8}, "hole_density_of_states_mass_mₑ": 5.5, "effective_density_of_valence_states_at_300_K_per_cm3": 3.3e+20, "valence_top_at": "zone-boundary point k = (0, 1, 0)", "distance_to_the_next_valence_band_eV": 0.16}, "ground_state": {"method": "r²SCAN", "program": "dft", "energy_above_hull_meV_per_atom": 8, "magnetic_order": "none"}, "run_times": {"this_property": ["r²SCAN single point with band energies, 5 runs (12 atoms, 100 k-points): from 6 s (bands at 320 k-points) to 16 s (bands at 303 k-points) on 16 vCPUs, summing to 45 s.", "BoltzTraP2, band interpolation and Boltzmann transport (12 atoms, 5 bands, 670 irreducible k-points): 22 s on 4 vCPUs (AMD EPYC).", "Together these used 13 vCPU-minutes."]}}